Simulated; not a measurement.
{"formula": "Co3Ge", "space_group": "Fm-3m", "property": "plasma frequency and Fermi velocity", "method": {"name": "r²SCAN", "program": "The DFT code and BoltzTraP2 26.3.1", "known_error": "In our tests on 28 metals, its plasma frequencies missed the measured ones by 13% in the median and were mostly too high, most of all in the magnets Fe and FeSn, at 1.7 and 2.6 times the measured."}, "notes": ["BoltzTraP2 interpolated the bands from 165 irreducible k-points. The sums over the Fermi surface are at 300 K, without spin–orbit coupling. The plasma frequency is Drude's, unscreened. All electrons are taken to have one mean free path λ, which isn't calculated. Correlations that make electrons heavier are left out.", "These are the figures of the magnetic order that is given, and can change much with that order.", "The remaining notes are on the crystal's structure and ground state.", "r²SCAN puts the magnetic metals Cr, Fe and Co too low in energy beside many of their compounds, so one that has been made can seem unstable, most of all where that element is among its competing phases.", "r²SCAN can give a metal moments that are too large, or that the real one lacks, and can choose the wrong order."], "caution": "The crystal's structure or ground state is in some doubt; see the notes after the results.", "values": {"plasma_frequency_eV": 6.41, "rms_fermi_velocity_1e5_m_per_s": 4.85, "resistivity_times_mean_free_path_1e-16_ohm_m2": 7.8, "spin_polarisation_of_current_percent": 75}, "structure": {"cell": {"a": 5.652}, "sites": [["Co", "4a", 0, 0, 0], ["Co", "8c", 0.25, 0.25, 0.25], ["Ge", "4b", 0.5, 0.5, 0.5]], "relaxed_in": "r²SCAN", "starting_structure": "a calculated one from the Alexandria database"}, "ground_state": {"method": "r²SCAN", "program": "dft", "energy_above_hull_meV_per_atom": 34, "magnetic_order": "ferromagnetic"}, "notes_on_the_results": {"notes": ["The mean plasma frequency is 6.01 eV for the majority spin and 2.25 eV for the minority spin, which add in squares. In these sums the two spins have 0.17 and 0.59 states per eV and atom, with root-mean-square velocities of 9.63 and 1.93 × 10⁵ m/s. With one relaxation time, the current's spin polarisation is 75%, in favour of the majority spin.", "The remaining notes are on the crystal's structure and ground state.", "The crystal's relaxation moved far from the starting structure.", "The crystal's relaxation began in space group I4/mmm with 4 atoms in the primitive cell, and ended within 0.03 Å of the higher symmetry of space group Fm-3m.", "Learned potentials relaxed some other structures of this formula and put them higher, and DFT didn't calculate them, so one may still be lower."]}, "run_times": {"this_property": ["r²SCAN single point with band energies, 3 runs (4 atoms, 17×17×17 k-mesh, spin-polarised): from 17 s (bands at 165 k-points) to 19 s (bands at 320 k-points) on 4 vCPUs (AMD EPYC), summing to 54 s.", "BoltzTraP2, band interpolation and Boltzmann transport, 2 runs (4 atoms, 10 bands): 19 s (165 irreducible k-points) and 24 s (72 irreducible k-points) on 4 vCPUs (Intel Xeon).", "Together these used 6.5 vCPU-minutes."]}}